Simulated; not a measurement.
{"formula": "Ca2Si", "space_group": "Fm-3m", "property": "band gap", "method": {"name": "HSE06, without phonons or spin–orbit coupling, but for the values that name the coupling", "program": "dft", "known_error": "In our tests on 150 semiconductors to which it gave 1 to 4 eV, HSE06 missed the measured gap by 0.3 eV on average, and was up to about 1 eV too narrow in ionic ones."}, "notes": ["HSE06's band edges were sought on its k-mesh, at points where the ground state's bands lie at or near their edges, and where its own levels pointed to a narrower gap. So a place that symmetry doesn't fix is usually taken from those bands, and is only rough.", "Coordinates of k are in the reciprocal axes of the conventional cell."], "structure": {"cell": {"a": 7.16}, "sites": [["Ca", "8c", 0.25, 0.25, 0.25], ["Si", "4a", 0, 0, 0]], "relaxed_in": "r²SCAN", "starting_structure": "a calculated one from the Materials Project"}, "values": {"band_gap_eV": 1.02, "gap_type": "indirect", "valence_top_at": "near k = (0.67, 0.67, 0)", "conduction_bottom_at": "X", "least_direct_gap_eV": 1.06, "least_direct_gap_at": "X", "band_gap_with_spin_orbit_eV": 1.02}, "measured": ["Measured on Ca2Si (Pnma): band gap 0.9 eV (298 K, from conductivity slope or optical absorption edge, not stated which).", "Measured on Ca2Si (Pnma): band gap 0.9 eV (298 K)."], "ground_state": {"method": "r²SCAN", "program": "dft", "energy_above_hull_meV_per_atom": 0, "band_gap_eV": 0.78, "magnetic_order": "none"}, "notes_on_the_results": {"notes": ["Spin–orbit coupling doesn't change the gap in r²SCAN on this structure, and so is taken not to change HSE06's."]}, "run_times": {"this_property": ["HSE06 single point with band energies (3 atoms, 6×6×6 k-mesh, bands at 3 k-points): 8 s on 16 vCPUs (AMD EPYC).", "r²SCAN+SOC single point with band energies (3 atoms, 6×6×6 k-mesh, with a search for the band edges over many further k-points): 10 s on 4 vCPUs (AMD EPYC).", "Together these used 2.8 vCPU-minutes.", "Of these, the runs added for a study of the band edges with spin–orbit coupling (methods run: r²SCAN+SOC) used 40 vCPU-seconds.", "A calculation may also rest on runs that weren't added for it."]}}